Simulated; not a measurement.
{"formula": "Cd5SeS4", "space_group": "R3m", "property": "surface energy and band edges", "of": {"face": "(0 1 -1 20)", "terminations": ["Cd5SeS4, with Cd5SeS4 at 2.09 Å beneath it as cut", "Cd5SeS4, with Cd5SeS4 at 2.09 Å beneath it as cut"]}, "method": {"name": "r²SCAN+rVV10 on a slab, with HSE06 for the band edges that are marked so", "program": "dft", "known_error": "In our tests on ten faces, ionisation energies were on average 0.4 eV off in HSE06 and 0.8 in r²SCAN, and up to 1.1 and 1.7 too low (MgO), and seven faces' affinities 0.3 and 0.4 eV off on average, and up to 0.9 and 1.2; the surface energy is untested."}, "notes": ["The cut breaks 6.5 Cd–S (2.53 to 2.54 Å) and 1.6 Cd–Se (2.61 to 2.64 Å) bonds per nm², for the two new faces together.", "The slab's two sides end in the same planes, but their atoms may lie differently, so its energy and stress are their means, and any pair of numbers has one for each.", "The slab is bare and stoichiometric. A learned potential (PET-OMat) chose its cut and starting positions, from which r²SCAN+rVV10 relaxed it, with its middle held. A reconstruction may have been missed.", "The remaining notes are on the crystal's structure and ground state.", "The gap in r²SCAN+rVV10 is typically 20 to 30% too narrow, by our tests."], "values": {"mean_surface_energy_J_per_m2": 0.55, "ionisation_energy_eV": [5.98, 5.98], "electron_affinity_eV": [4.83, 4.83], "ionisation_energy_hse06_eV": [6.28, 6.28], "electron_affinity_hse06_eV": [4.56, 4.56], "mean_tensile_surface_stress_averaged_over_directions_N_per_m": 0.2, "outer_atoms_move_out_from_slab_middle_A": [{"Cd": {"least": -0.58, "greatest": -0.35}, "S": {"least": 0.07, "greatest": 0.18}, "Se": 0.27}, {"Cd": -0.46, "S": 0.12, "Se": 0.35}]}, "structure": {"cell": {"a": 4.171, "c": 51.13}, "sites": [["Cd", "3a", 0, 0, 0], ["Cd", "3a", 0, 0, 0.1965], ["Cd", "3a", 0, 0, 0.3987], ["Cd", "3a", 0, 0, 0.5955], ["Cd", "3a", 0, 0, 0.7976], ["Se", "3a", 0, 0, 0.6471], ["S", "3a", 0, 0, 0.0494], ["S", "3a", 0, 0, 0.2461], ["S", "3a", 0, 0, 0.4483], ["S", "3a", 0, 0, 0.8472]], "relaxed_in": "r²SCAN+rVV10", "starting_structure": "a calculated one from the Alexandria database", "slab": {"atoms": 80, "thickness_A": 16.7, "surface_cell": {"a": 4.17, "b": 29.5, "gamma": 90.0}}}, "ground_state": {"method": "r²SCAN+rVV10", "program": "dft", "energy_above_hull_meV_per_atom": 7, "magnetic_order": "none"}, "run_times": {"this_property": ["The learned potential PET-OMat, first guess at the structure, which DFT may not use (10 atoms): 8 s on 4 vCPUs (AMD EPYC).", "The learned potential PET-OMat, screening and relaxations of candidate slabs, 4 runs (at most 128 atoms): from 33 s (1 face) to 3.3 min (14 faces) on 16 vCPUs (Intel Xeon), summing to 6.3 min.", "r²SCAN+rVV10 relaxation in a fixed cell, 4 runs (cell with vacuum): from 32 s (50 atoms, 3 k-points, 4 steps) to 81 s (80 atoms, 4 k-points, 4 steps) on 16 vCPUs (AMD EPYC), summing to 4.2 min.", "r²SCAN+rVV10 single point, 17 runs: from 20 s (50 atoms, 2 k-points, cell with vacuum) to 6.5 min (80 atoms, 32 k-points, cell with vacuum) on 16 vCPUs (AMD EPYC), summing to 36 min.", "r²SCAN+rVV10 single point, 4 runs (10 atoms): from 17 s (60 k-points) to 31 s (72 k-points) on 4 vCPUs, summing to 93 s.", "r²SCAN+rVV10 single point with band energies, 2 runs (80 atoms, cell with vacuum): 3.4 min (5 k-points, bands at 15 k-points) and 7.6 min (6 k-points, bands at 17 k-points) on 16 vCPUs (AMD EPYC).", "r²SCAN+rVV10 single point with band energies, 2 runs (10 atoms, bands at 1 k-point): 11 s (25 k-points) and 21 s (100 k-points) on 4 vCPUs.", "HSE06 single point (10 atoms, 100 k-points): 48 s on 16 vCPUs (AMD EPYC).", "HSE06 single point, 2 runs (50 atoms, cell with vacuum): 15 min (2 k-points) and 31 min (3 k-points) on 16 vCPUs (AMD EPYC).", "Together these used 28 vCPU-hours.", "These runs were for 6 cuts of its faces together."]}}